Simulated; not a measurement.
{"formula": "C6H5N5", "space_group": "Cc", "property": "electric field gradients and quadrupole couplings", "method": {"name": "r²SCAN+rVV10", "program": "dft", "known_error": "In our tests on 74 crystals, 83 quadrupole couplings of various elements lay typically 10% from the measured ones, and within 25% four times in five, though small ones can be far off."}, "notes": ["The gradients are for atoms at rest. Vzz is the tensor's principal value of largest size. A coupling is the size of eQVzz/h, for the isotope's tabulated quadrupole moment Q (Stone, IAEA, INDC(NDS)-0833, 2021). A site's number counts its element's sites in the structure's order.", "Our tests had no ²H, and no ¹⁴N in a molecule. Where water or a CH₃, NH₃ or NH₄ group turns, a measured coupling is an average, and can be far smaller.", "The remaining notes are on the crystal's structure and ground state.", "In a crystal of molecules, the gap in r²SCAN+rVV10 was typically 35 to 45% narrower than by G₀W₀ in our tests."], "caution": "Some of these results are doubtful; see the notes after them.", "structure": {"cell": {"a": 6.828, "b": 7.422, "c": 11.841, "beta": 94.32}, "sites": [["C", "4a", 0, 0.0039, 0], ["C", "4a", 0.0497, 0.3672, 0.035], ["C", "4a", 0.106, 0.0633, 0.0988], ["C", "4a", 0.1316, 0.249, 0.1148], ["C", "4a", 0.1852, 0.0692, 0.6796], ["C", "4a", 0.4223, 0.3722, 0.423], ["H", "4a", 0.0627, 0.5122, 0.0447], ["H", "4a", 0.2128, 0.3025, 0.1891], ["H", "4a", 0.3398, 0.4133, 0.3456], ["H", "4a", 0.3897, 0.1068, 0.3776], ["H", "4a", 0.4782, 0.3622, 0.9822], ["N", "4a", 0.1575, 0.2472, 0.6655], ["N", "4a", 0.2553, 0.3232, 0.754], ["N", "4a", 0.297, 0.036, 0.7754], ["N", "4a", 0.3396, 0.1968, 0.8202], ["N", "4a", 0.4478, 0.1953, 0.4417]], "relaxed_in": "r²SCAN+rVV10", "starting_structure": "a measured one from the Crystallography Open Database"}, "values": {"sites": {"C1": {"Vzz_1e21_V_per_m2": 3.13, "asymmetry": 0.29}, "C2": {"Vzz_1e21_V_per_m2": -3.43, "asymmetry": 0.79}, "C3": {"Vzz_1e21_V_per_m2": 3.74, "asymmetry": 0.27}, "C4": {"Vzz_1e21_V_per_m2": 2.82, "asymmetry": 0.16}, "C5": {"Vzz_1e21_V_per_m2": -1.21, "asymmetry": 0.66}, "C6": {"Vzz_1e21_V_per_m2": -3.42, "asymmetry": 0.84}, "H1": {"Vzz_1e21_V_per_m2": 2.62, "asymmetry": 0.07, "isotope": "2H", "quadrupole_coupling_size_MHz": 0.181, "highest_NQR_line_MHz": 0.139}, "H2": {"Vzz_1e21_V_per_m2": 2.94, "asymmetry": 0.06, "isotope": "2H", "quadrupole_coupling_size_MHz": 0.203, "highest_NQR_line_MHz": 0.155}, "H3": {"Vzz_1e21_V_per_m2": 2.68, "asymmetry": 0.07, "isotope": "2H", "quadrupole_coupling_size_MHz": 0.185, "highest_NQR_line_MHz": 0.142}, "H4": {"Vzz_1e21_V_per_m2": 1.91, "asymmetry": 0.22, "isotope": "2H", "quadrupole_coupling_size_MHz": 0.132, "highest_NQR_line_MHz": 0.106}, "H5": {"Vzz_1e21_V_per_m2": 2.77, "asymmetry": 0.04, "isotope": "2H", "quadrupole_coupling_size_MHz": 0.191, "highest_NQR_line_MHz": 0.145}, "N1": {"Vzz_1e21_V_per_m2": -8.71, "asymmetry": 0.24, "Vzz_axis": "at 63° to its shortest bond (to N)", "isotope": "14N", "quadrupole_coupling_size_MHz": 4.3, "highest_NQR_line_MHz": 3.49}, "N2": {"Vzz_1e21_V_per_m2": -9.04, "asymmetry": 0.43, "Vzz_axis": "at 54° to its shortest bond (to N)", "isotope": "14N", "quadrupole_coupling_size_MHz": 4.47, "highest_NQR_line_MHz": 3.84}, "N3": {"Vzz_1e21_V_per_m2": -7.47, "asymmetry": 0.42, "Vzz_axis": "at 64° to its shortest bond (to N)", "isotope": "14N", "quadrupole_coupling_size_MHz": 3.69, "highest_NQR_line_MHz": 3.15}, "N4": {"Vzz_1e21_V_per_m2": -8.96, "asymmetry": 0.48, "Vzz_axis": "at 53° to its shortest bond (to N)", "isotope": "14N", "quadrupole_coupling_size_MHz": 4.43, "highest_NQR_line_MHz": 3.85}, "N5": {"Vzz_1e21_V_per_m2": 2.26, "asymmetry": 0.53, "Vzz_axis": "at 87° to the line to its nearest atom, an H", "isotope": "14N", "quadrupole_coupling_size_MHz": 1.12, "highest_NQR_line_MHz": 0.985}}}, "ground_state": {"method": "r²SCAN+rVV10", "program": "dft", "energy_above_hull_meV_per_atom": 271, "magnetic_order": "none"}, "notes_on_the_results": {"notes": ["By Löwdin's projections, N1's p orbital along the axis of Vzz holds 1.55 electrons, and the two across it 1.12 each on average; N2's p orbital along the axis of Vzz holds 1.49 electrons, and the two across it 1.07 each on average; N4's p orbital along the axis of Vzz holds 1.50 electrons, and the two across it 1.07 each on average. These counts move charge from anions to cations, so they compare only between sites with like neighbours, and to about 0.03 electron. In our tests such counts followed large changes of a gradient, but not always those of about 10%.", "Where the asymmetry is near 1, Vzz's sign and axis say little.", "The remaining notes are on the crystal's structure and ground state.", "Another structure of this formula, a measured one (COD 2233071) in space group P-1, made of separate C₆H₅N₅ molecules whose atoms are bonded differently, lies 10 meV per atom below the crystal."]}, "run_times": {"this_property": ["r²SCAN+rVV10 single point with electric field gradients (32 atoms, 144 k-points): 15 s on 16 vCPUs (Intel Xeon).", "r²SCAN+rVV10 single point (32 atoms, 144 k-points): 20 s on 16 vCPUs (AMD EPYC).", "Together these used 9.3 vCPU-minutes."]}}